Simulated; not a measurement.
{"step": "CH3NH* → CH3* + NH*", "face": "Mo(321)", "about": "Part of a network of reactions for the thermal atomic layer deposition of Mo on itself. The slab was cut from the crystal at rev-vdW-DF2's lattice (a = 3.149 Å), and is 8.2 Å thick, with its lowest 45% of atoms held. It has narrow (110) terraces, between close-packed steps. In rev-vdW-DF2's tests of this slab with Cl, CO and an adatom, a finer k-mesh than the energies' moved an energy of adsorption by up to 0.02 eV (0.9%), a wider cell (where the site was the same) by 0.010 eV (0.5%), and more held layers by 0.007 eV (0.4%), where the percentages are of those energies' mean size.", "method": "Plane-wave PAW DFT in our DFT code. rev-vdW-DF2 made the structures and vibrations, from starts that learned potentials proposed, and r²SCAN+rVV10, optB88-vdW and RPBE are single points on those structures. optB88-vdW is close kin to rev-vdW-DF2, so their agreement shows little, and RPBE has no dispersion, so it binds large fragments too weakly. A star marks what is adsorbed. Each fragment is alone in its cell on a clean face, where a film that grows is crowded and rough. Energies are electronic, with no zero-point energy unless they say so. The slab is Mo66, with its lowest 30 atoms held, in a cell of 1.11 nm² by 25 Å, with a dipole correction. Its k-mesh is 2×2 shifted for structures and 3×3 for energies, which are extrapolated from a Gaussian smearing of 0.2 eV. Each energy had a search for lower electronic states. rev-vdW-DF2's also tested for a magnet, and the other methods have spin only where it found one. Wavenumbers are with the slab held still, so by the reduced mass the stretch of a bond to one of its atoms is too low, by up to about half where that atom is much the lighter. Reactants and products are each at their lowest found, and apart, from runs that aren't among those timed here. Atoms count as bonded within 1.22 times the sum of their covalent radii plus 0.1 Å, and hollows of different stacking aren't told apart.", "search": "The learned potential PET-MAD began 18 scans and 40 guesses with the bonds half made, and refined the lowest, which it also tried at 24 other places. Another learned potential climbed from 32 copies of the lowest tops. DFT tried 4 of the lowest paths, and a lower one may exist. Moves between sites and conformers are taken to be faster than the step. One calculator jumped between all these structures, which is the likely cause of any warning on its trajectory's energy.", "known_errors": ["Against 15 barriers of small molecules on Ru, Rh, Ir and NiAl, derived from measurements (three are those of functionals that match molecular beams, one of them RPBE), the mean absolute error was 0.41 eV (46% of the mean size) in rev-vdW-DF2, 0.50 (55%) in r²SCAN+rVV10, 0.35 (39%) in optB88-vdW and 0.16 (18%) in RPBE. On average rev-vdW-DF2 put the 7 from the gas 0.56 eV (77%) too low, the 5 splittings on the surface 0.29 eV (31%) too low and the 3 recombinations 0.28 eV (22%) too high. In rev-vdW-DF2, 29 differences between them of over 0.2 eV (0.87 on average) were 58% off, and 86% had the right sign. So rev-vdW-DF2 missed our pass mark (0.2 eV and 25%, with differences under 50% off and 85% right in sign). RPBE met it. Trends between faces are barely tested. No measured case had a halogen, a precursor or a large ligand, or was on Mo or a silicide.", "A random 162 steps were searched again on PET-MAD alone, about three times as hard and from another seed. In rev-vdW-DF2 its top was over 0.1 eV lower (about 14% of a typical barrier) in 24, and that much higher in 11. Only 10 of the lower ones were converged saddles that lead to the products, and those were at most 0.5 eV lower.", "As a test of the program alone, VASP made r²SCAN+rVV10 single points on the same structures for 1099 steps of smaller fragments without spin. Its barriers differed from our DFT code's by a mean 0.004 eV (0.6% of their mean size), and by at most 0.03."], "outcome": "The top is a saddle that was converged on DFT's forces, with a negative curvature along its mode. DFT relaxations from its two sides gave the structures before and after it. Those could stop at 0.05 eV/Å, so either may be a shelf and no true minimum.", "top_above_the_reactants_eV": {"rev-vdW-DF2": 1.5, "r²SCAN+rVV10": 1.61, "optB88-vdW": 1.5, "RPBE": 1.58, "range": "0.11 eV, 7% of their mean size (0.11 eV without RPBE)"}, "reaction_energy_eV": {"rev-vdW-DF2": -0.91, "r²SCAN+rVV10": -1.09, "optB88-vdW": -0.86, "RPBE": -0.76, "range": "0.33 eV, 36% of their mean size (0.23 eV without RPBE)", "signs": "agree"}, "rates": {"about": "By transition-state theory, at kT/h over the highest in free energy of the top and the two sides, with no tunnelling, diffusion or count of equivalent paths. Where two fragments meet, a constant is per site, and is to be multiplied by both coverages. The adsorbate's atoms vibrate harmonically on a rigid slab, with imaginary modes and those under 50 cm⁻¹ raised to that, which understates the entropy of what is loosely bound.", "°C": [200, 300, 400], "forward": {"rev-vdW-DF2_zero_point_change_to_the_top_eV": -0.15, "rev-vdW-DF2_prefactor_over_the_top_at_300_°C_per_s": "1.2e+13", "log10_rate_constant_per_s": {"rev-vdW-DF2": [-1.4, 1.2, 3.0], "r²SCAN+rVV10": [-2.6, 0.2, 2.2], "optB88-vdW": [-1.5, 1.2, 3.0], "RPBE": [-2.3, 0.5, 2.4], "range": [1.2, 1.0, 0.8], "range_without_RPBE": [1.2, 1.0, 0.8]}}, "backward": {"rev-vdW-DF2_zero_point_change_to_the_top_eV": 0.02, "rev-vdW-DF2_prefactor_over_the_top_at_300_°C_per_s": "1.5e+13", "log10_rate_constant_per_s": {"rev-vdW-DF2": [-12.7, -8.1, -5.0], "r²SCAN+rVV10": [-15.7, -10.7, -7.1], "optB88-vdW": [-12.2, -7.8, -4.6], "RPBE": [-12.0, -7.6, -4.5], "range": [3.7, 3.1, 2.6], "range_without_RPBE": [3.5, 2.9, 2.5]}}}, "in_rev-vdW-DF2": {"apart": {"CH3NH*": "N to 2 Mo", "CH3*": "C to 2 Mo", "NH*": "N to 3 Mo"}, "along_the_path": {"before": {"eV_against_the_top_on_the_structures_mesh": -1.5, "parting_C1–N5_Å": 1.48, "bonded": "N to 2 Mo"}, "top": {"eV_against_the_top_on_the_structures_mesh": 0.0, "parting_C1–N5_Å": 2.06, "bonded": "C to 1 Mo; N to 2 Mo"}, "after": {"eV_against_the_top_on_the_structures_mesh": -2.36, "parting_C1–N5_Å": 3.32, "bonded": "C to 2 Mo; N to 3 Mo"}}, "at_the_top": {"bonds_to_the_slab_Å": {"C1–Mo(s)": [2.46], "N5–Mo(s)": [1.98, 2.06]}, "own_bonds_Å": {"C1–H2": 1.09, "C1–H3": 1.1, "C1–H4": 1.09, "N5–H6": 1.02}, "bader_charge_e": -0.75, "bader_charges_e": {"C1": -0.17, "H2": 0.02, "H3": 0.05, "H4": 0.05, "N5": -1.08, "H6": 0.38}, "work_function_eV": {"clean": 4.45, "with_it": 4.09}, "d_band_centre_of_the_bonded_atoms_when_clean_eV": -0.15, "largest_move_of_a_slab_atom_Å": 0.18, "wavenumbers_cm-1": "551i 85 132 145 263 344 532 569 644 710 895 1046 1332 1386 2877 3045 3116 3388", "structure_Å": "C1 0.00 0.00 2.21; H2 -0.81 0.18 2.92; H3 0.20 0.84 1.52; H4 0.93 -0.34 2.67; N5 -0.24 -1.94 1.55; H6 -0.55 -2.26 2.47; Mo(s) -1.09 -0.82 0.16; Mo(s) 0.91 -2.81 0.08"}}, "run_times": ["a search for a fragment's poses with the learned potential PET-MAD (72 atoms): 129 s on 16 vCPUs (Intel Xeon).", "a search for a step's saddles with the learned potential PET-MAD (72 atoms): 1,140 s on 16 vCPUs (AMD EPYC).", "rev-vdW-DF2 search for a saddle and its ends in our DFT code, with the learned potential PET-MAD choosing the steps, 2 runs (72 atoms): 457 to 1,288 s each on 16 vCPUs (AMD EPYC, Intel Xeon).", "rev-vdW-DF2 relaxation of a slab in our DFT code (66 atoms): 29 s on 16 vCPUs (AMD EPYC).", "rev-vdW-DF2 single point on a slab in our DFT code, with a search for lower electronic states, 3 runs (66 to 72 atoms): 16 to 433 s each on 16 vCPUs (AMD EPYC, Intel Xeon).", "r²SCAN+rVV10 single point on a slab in our DFT code, with a search for lower electronic states, 2 runs (66 to 72 atoms): 117 to 137 s each on 16 vCPUs (AMD EPYC).", "optB88-vdW single point on a slab in our DFT code, with a search for lower electronic states, 2 runs (66 to 72 atoms): 36 to 90 s each on 16 vCPUs (AMD EPYC).", "RPBE single point on a slab in our DFT code, with a search for lower electronic states, 2 runs (66 to 72 atoms): 34 to 49 s each on 16 vCPUs (AMD EPYC).", "searches for saddles and their ends with a learned potential, and not DFT (72 atoms): 8 s on one shared H100.", "rev-vdW-DF2 force constants of an adsorbate by finite differences in our DFT code (72 atoms): 484 s on 16 vCPUs (AMD EPYC)."]}